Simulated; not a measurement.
{"formula": "Na2ZrTeSe2", "space_group": "C2/m", "property": "band gap", "method": {"name": "HSE06, without phonons or spin–orbit coupling, but for the values that name the coupling", "program": "dft", "known_error": "In our tests on 150 semiconductors to which it gave 1 to 4 eV, HSE06 missed the measured gap by 0.3 eV on average, and was up to about 1 eV too narrow in ionic ones."}, "notes": ["HSE06's band edges were sought on its k-mesh, at points where the ground state's bands lie at or near their edges, and where its own levels pointed to a narrower gap. So a place that symmetry doesn't fix is usually taken from those bands, and is only rough.", "The change that spin–orbit coupling makes to the gap is from HSE06 made self-consistent with it.", "In our tests on 16 gaps under 4 eV, HSE06 with the coupling was 0.2 eV narrower than measured on average, and it can be 1 eV narrower in an ionic crystal.", "Coordinates of k are in the reciprocal axes of the conventional cell."], "structure": {"cell": {"a": 7.047, "b": 12.486, "c": 7.459, "beta": 109.27}, "sites": [["Na", "2a", 0, 0, 0], ["Na", "2d", 0, 0.5, 0.5], ["Na", "4g", 0, 0.331, 0], ["Zr", "4h", 0, 0.1801, 0.5], ["Te", "4i", 0.2259, 0, 0.7325], ["Se", "8j", 0.2421, 0.1799, 0.2801]], "relaxed_in": "r²SCAN+rVV10", "starting_structure": "a calculated one, made by putting other elements into a structure from the Materials Project or the Crystallography Open Database and relaxing it with the learned potential PET-OMat"}, "values": {"band_gap_eV": 1.65, "gap_type": "indirect", "valence_top_at": "Γ", "conduction_bottom_at": "near k = (0.54, 0.3, −0.35)", "least_direct_gap_eV": 2.03, "least_direct_gap_at": "zone-boundary point k = (0.5, 0.5, −0.5)", "band_gap_with_spin_orbit_eV": 1.5, "least_direct_gap_with_spin_orbit_eV": 1.91}, "ground_state": {"method": "r²SCAN+rVV10", "program": "dft", "energy_above_hull_meV_per_atom": 16, "band_gap_eV": 1.23, "band_gap_with_spin_orbit_eV": 1.09, "magnetic_order": "none"}, "run_times": {"this_property": ["HSE06 single point with band energies, 2 runs (12 atoms): 29 s (18 k-points, bands at 2 k-points) and 61 s (4×4×4 k-mesh, bands at 1 k-point) on 16 vCPUs (Intel Xeon).", "HSE06+SOC single point with band energies (12 atoms, 18 k-points, bands at 2 k-points): 2.1 min on 32 vCPUs (Intel Xeon).", "Together these used 91 vCPU-minutes."]}}